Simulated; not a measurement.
{"formula": "La9AlSn2", "space_group": "P4/mmm", "property": "surface energy and work function", "of": {"face": "(1 0 0)", "terminations": ["6 La, with La3AlSn2 at 2.52 Å beneath it as cut", "La3AlSn2, with 6 La at 2.52 Å beneath it as cut"]}, "method": {"name": "r²SCAN on a slab", "program": "dft", "known_error": "In our r²SCAN tests on four faces of Fe and Ni, work functions were 0.25 to 1.0 eV too low, and Fe's mean surface energy matched measurement; other magnets' are untested."}, "notes": ["The slab was started in the crystal's magnetic order, and no other was tried at the face.", "The surface stress is rough: in our test on one face of a metal, it went from 0.8 to 1.9 N/m with the mesh and the thickness.", "The slab's two sides differ, so its energy and stress are their means, and any pair of numbers is in the order of the terminations.", "The slab is bare and stoichiometric. A learned potential (PET-OMat) chose its cut and starting positions, from which r²SCAN relaxed it, with its middle held. A reconstruction may have been missed, and no other thickness was tried.", "The values leave out spin–orbit coupling."], "caution": "The crystal's structure or ground state is in some doubt; see the notes after the results.", "structure": {"cell": {"a": 5.032, "c": 15.082}, "sites": [["La", "1a", 0, 0, 0], ["La", "2e", 0, 0.5, 0.5], ["La", "2g", 0, 0, 0.3315], ["La", "4i", 0, 0.5, 0.1641], ["Al", "1c", 0.5, 0.5, 0], ["Sn", "2h", 0.5, 0.5, 0.332]], "relaxed_in": "r²SCAN", "starting_structure": "a calculated one from the Alexandria database", "slab": {"atoms": 36, "thickness_A": 15.1, "surface_cell": {"a": 5.03, "b": 15.08, "gamma": 90.0}}}, "values": {"mean_surface_energy_J_per_m2": 0.79, "work_function_eV": [3.28, 2.56], "mean_tensile_surface_stress_averaged_over_directions_N_per_m": 1.3, "outer_atoms_move_out_from_slab_middle_A": [{"La": -0.1}, {"La": 0.41, "Al": -0.25, "Sn": -0.09}]}, "ground_state": {"method": "r²SCAN", "program": "dft", "energy_above_hull_meV_per_atom": 13, "magnetic_order": "ferromagnetic", "kind_of_order_is_decided_in_this_method": false}, "notes_on_the_results": {"notes": ["The cut breaks 15.8 La–La (3.53 to 3.58 Å), 10.5 La–Sn (3.56 to 3.57 Å) and 5.3 La–Al (3.53 to 3.56 Å) bonds per nm², for the two new faces together.", "The remaining notes are on the crystal's structure and ground state.", "The magnetic order is undecided, since the lowest states are too close to rank with confidence. DFT often gives a metal weak moments that the real one lacks, so this one's may not be real."]}, "run_times": {"this_property": ["The learned potential PET-OMat, first guess at the structure, which DFT may not use (12 atoms): 7 s on 4 vCPUs (AMD EPYC).", "The learned potential PET-OMat, screening and relaxations of candidate slabs, 3 runs (at most 96 atoms): from 35 s (1 face) to 2.5 min (13 faces) on 16 vCPUs (Intel Xeon), summing to 4.2 min.", "r²SCAN relaxation in a fixed cell, 4 runs (spin-polarised, cell with vacuum): from 1.8 min (12 atoms, 64 k-points, 5 steps) to 20 min (36 atoms, 24 k-points, 6 steps) on 16 vCPUs, summing to 31 min.", "r²SCAN relaxation in a fixed cell, 2 runs (72 atoms, 12 k-points, spin-polarised, cell with vacuum): 19 min (12 steps) and 68 min (9 steps) on 32 vCPUs.", "r²SCAN single point, 10 runs (spin-polarised): from 44 s (12 atoms, 605 k-points) to 17 min (36 atoms, 44 k-points, cell with vacuum) on 16 vCPUs, summing to 72 min.", "r²SCAN single point (72 atoms, 24 k-points, spin-polarised, cell with vacuum): 35 min on 32 vCPUs (Intel Xeon).", "Together these used 94 vCPU-hours.", "These runs were for 6 cuts of its faces together."]}}